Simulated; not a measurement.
{"material": "monolayer HfS₂ on Ni(111)", "family": "contacts to monolayer semiconductors", "design": {"channel": "HfS2", "contact": "Ni", "face": null}, "system": "monolayer HfS₂ on Ni(111)", "channel": "HfS₂", "contact": "Ni", "contact_structure": "fcc", "contact_face": "(111)", "method": "One unstrained sheet on a slab of the contact, relaxed in r²SCAN+rVV10 by our DFT code, with 0.1 eV of Gaussian smearing, from a structure that the learned potential PET-MAD had chosen and relaxed. The free sheet's HSE06 band edges, with spin–orbit shifts from r²SCAN in VASP, are placed by the electrostatic potential at the sheet's innermost atoms. The values are the cells' weighted mean.", "check_against_measurements": {"summary": "Against published spectra of 18 monolayers on clean conductors (such as those of Bruix et al.), hole barriers were 0.20 eV off (root mean square, and 0.64 at worst), and the change from one channel to another 0.13 eV off, while three monolayer transistors' electron barriers (Xing et al. and Liu et al.) were 0.16 to 0.63 eV under the calculated ones. The change from one contact to another is much less sure: in those spectra it was 0.23 eV off, no better than predicting no change (0.20), and in devices, mostly of thicker flakes that were calculated as one sheet, it was 0.34 eV off against 0.42, a gain that rests on one laboratory's series, with only 5 of 14 large calculated changes measured at half their size or more. One more measured contact gave no result, as its relaxation didn't settle. A later comparison, with one spectrum each of MoSSe, WSSe, PtTe₂, phosphorene, arsenene and PbI₂ (such as that of Sakano et al.), was worse: their hole barriers were 0.38 eV off (0.73 for phosphorene), and a change of channel 0.41 eV, against 0.73 for predicting none. Beyond those, only the dichalcogenides of Mo and W, PtSe₂, InSe and GaSe were compared. The other properties, the metallic compounds and most of the other contacts weren't.", "properties": {"electron barrier": {"bar": "missed, with an error of 0.23 eV in a change of contact in spectra, against 0.20 for predicting no change, though it met the bar in devices and, over all the spectra, for a change of channel", "least_change_taken_as_resolved": "0.45 eV"}, "hole barrier": {"bar": "missed, with an error of 0.23 eV in a change of contact in spectra, against 0.20 for predicting no change, though it met the bar in devices and, over all the spectra, for a change of channel", "least_change_taken_as_resolved": "0.45 eV"}}, "failed": {"a barrier's change between two contacts, against spectra": "an error in a change of 0.23 eV, against a bar of 0.40 and 0.20 for predicting no change, though it beat that against devices"}}, "limits": "This is an ideal, clean and static contact to an undoped sheet, unlike a metal that is evaporated straight onto one. The free sheet's edges are moved rigidly, which leaves out the contact's screening of the gap and the mixing of their states. Barriers read from transistors can be far lower. Only pure Fe, Co and Ni have spin, and no charge density wave is looked for, though a contact's free top layer can relax into one. The sheet can shift one thin slab's work function by up to about 0.3 eV.", "caution": "Some of these results are doubtful; see the notes after them.", "definitions": "The electron barrier is the sheet's conduction edge less the Fermi level, and the hole barrier the Fermi level less its valence edge. The spacing is between the two facing planes of atoms. The work of separation parts the two without letting either relax.", "free_sheet": {"structure": "1T", "lattice_A": [3.633, 3.633], "ionisation_energy_eV": 6.946, "electron_affinity_eV": 4.893}, "values": {"electron_barrier_eV": 0.335, "hole_barrier_eV": 1.718, "work_function_of_slab_underside_eV": 5.028, "vacuum_level_change_on_adding_sheet_eV": 0.085, "rigid_work_of_separation_J_per_m2": 1.305, "spacing_between_outer_planes_A": 2.018}, "cells": [{"contact_thickness": "5 planes", "contact_strains": [-0.0117, -0.0117], "area_A2": 45.73, "weight": 0.5, "values": {"electron_barrier_eV": 0.327, "hole_barrier_eV": 1.727, "work_function_of_slab_underside_eV": 5.024, "vacuum_level_change_on_adding_sheet_eV": 0.072, "rigid_work_of_separation_J_per_m2": 1.292, "spacing_between_outer_planes_A": 2.033}, "largest_force_eV_per_A": 0.038, "structure_from_learned_potential": {"cell_A": [[7.266, 0.0, 0.0], [-3.633, 6.293, 0.0], [0.0, 0.0, 26.87]], "symbols": ["Hf", "S", "S", "Hf", "S", "S", "Hf", "S", "S", "Hf", "S", "S", "Ni", "Ni", "Ni", "Ni", "Ni", "Ni", "Ni", "Ni", "Ni", "Ni", "Ni", "Ni", "Ni", "Ni", "Ni", "Ni", "Ni", "Ni", "Ni", "Ni", "Ni", "Ni", "Ni", "Ni", "Ni", "Ni", "Ni", "Ni", "Ni", "Ni", "Ni", "Ni", "Ni", "Ni", "Ni", "Ni", "Ni", "Ni", "Ni", "Ni", "Ni", "Ni", "Ni", "Ni", "Ni"], "positions_A": [[1.78, 5.225, 18.392], [1.84, 7.327, 19.844], [3.634, 6.298, 17.053], [0.002, 8.395, 18.52], [0.001, 10.519, 19.842], [1.765, 9.409, 16.92], [5.486, 5.226, 18.394], [5.428, 7.328, 19.845], [7.267, 6.36, 16.917], [3.633, 8.434, 18.403], [3.634, 10.492, 19.87], [5.503, 9.406, 16.92], [4.839, -0.01, 15.04], [3.634, 2.098, 14.973], [2.428, -0.01, 15.04], [2.411, 4.195, 15.042], [1.206, 2.108, 15.039], [-0.0, -0.0, 14.967], [0.001, 4.196, 14.913], [6.062, 2.108, 15.04], [4.856, 4.195, 15.04], [2.422, 5.594, 13.0], [4.844, 1.398, 13.0], [0.0, 5.594, 13.0], [3.633, 3.496, 13.0], [2.422, 1.398, 13.0], [-2.422, 5.594, 13.0], [1.211, 3.496, 13.0], [0.0, 1.398, 13.0], [-1.211, 3.496, 13.0], [3.633, 4.894, 10.989], [6.055, 0.699, 10.989], [1.211, 4.894, 10.989], [4.844, 2.797, 10.989], [3.633, 0.699, 10.989], [-1.211, 4.894, 10.989], [2.422, 2.797, 10.989], [1.211, 0.699, 10.989], [0.0, 2.797, 10.989], [-2.422, 4.195, 8.988], [-3.633, 6.293, 8.988], [2.422, 4.195, 8.988], [-1.211, 2.098, 8.988], [4.844, 0.0, 8.988], [0.0, 4.195, 8.988], [3.633, 2.098, 8.988], [2.422, 0.0, 8.988], [1.211, 2.098, 8.988], [-1.211, 3.496, 7.0], [-2.422, 5.594, 7.0], [3.633, 3.496, 7.0], [0.0, 1.398, 7.0], [2.422, 5.594, 7.0], [1.211, 3.496, 7.0], [4.844, 1.398, 7.0], [0.0, 5.594, 7.0], [2.422, 1.398, 7.0]]}, "structure_after_dft": {"cell_A": [[7.266, 0.0, 0.0], [-3.633, 6.293, 0.0], [0.0, 0.0, 26.87]], "symbols": ["Hf", "S", "S", "Hf", "S", "S", "Hf", "S", "S", "Hf", "S", "S", "Ni", "Ni", "Ni", "Ni", "Ni", "Ni", "Ni", "Ni", "Ni", "Ni", "Ni", "Ni", "Ni", "Ni", "Ni", "Ni", "Ni", "Ni", "Ni", "Ni", "Ni", "Ni", "Ni", "Ni", "Ni", "Ni", "Ni", "Ni", "Ni", "Ni", "Ni", "Ni", "Ni", "Ni", "Ni", "Ni", "Ni", "Ni", "Ni", "Ni", "Ni", "Ni", "Ni", "Ni", "Ni"], "positions_A": [[1.799, 5.235, 18.496], [1.843, 7.328, 19.948], [3.637, 6.297, 17.113], [0.004, 8.395, 18.63], [0.001, 10.52, 19.947], [1.767, 9.41, 17.008], [5.472, 5.235, 18.501], [5.43, 7.33, 19.949], [7.268, 6.361, 17.008], [3.636, 8.415, 18.506], [3.637, 10.493, 19.946], [5.506, 9.408, 17.008], [4.834, -0.01, 15.024], [3.633, 2.097, 14.98], [2.432, -0.01, 15.022], [2.409, 4.191, 15.024], [1.208, 2.111, 15.022], [-0.0, -0.0, 14.993], [-0.0, 4.195, 14.908], [6.058, 2.111, 15.021], [4.857, 4.191, 15.023], [2.422, 5.594, 12.996], [4.844, 1.398, 12.996], [0.0, 5.594, 12.996], [3.633, 3.496, 12.996], [2.422, 1.398, 12.996], [-2.422, 5.594, 12.996], [1.211, 3.496, 12.996], [0.0, 1.398, 12.996], [-1.211, 3.496, 12.996], [3.633, 4.894, 10.976], [6.055, 0.699, 10.976], [1.211, 4.894, 10.976], [4.844, 2.797, 10.976], [3.633, 0.699, 10.976], [-1.211, 4.894, 10.976], [2.422, 2.797, 10.976], [1.211, 0.699, 10.976], [0.0, 2.797, 10.976], [-2.422, 4.195, 8.957], [-3.633, 6.293, 8.957], [2.422, 4.195, 8.957], [-1.211, 2.098, 8.957], [4.844, 0.0, 8.957], [0.0, 4.195, 8.957], [3.633, 2.098, 8.957], [2.422, 0.0, 8.957], [1.211, 2.098, 8.957], [-1.211, 3.496, 6.964], [-2.422, 5.594, 6.964], [3.633, 3.496, 6.964], [0.0, 1.398, 6.964], [2.422, 5.594, 6.964], [1.211, 3.496, 6.964], [4.844, 1.398, 6.964], [0.0, 5.594, 6.964], [2.422, 1.398, 6.964]]}}, {"contact_thickness": "6 planes", "contact_strains": [-0.0117, -0.0117], "area_A2": 45.73, "weight": 0.5, "values": {"electron_barrier_eV": 0.344, "hole_barrier_eV": 1.709, "work_function_of_slab_underside_eV": 5.032, "vacuum_level_change_on_adding_sheet_eV": 0.097, "rigid_work_of_separation_J_per_m2": 1.318, "spacing_between_outer_planes_A": 2.004}, "largest_force_eV_per_A": 0.039, "structure_from_learned_potential": {"cell_A": [[7.266, 0.0, 0.0], [-3.633, 6.293, 0.0], [0.0, 0.0, 28.876]], "symbols": ["Hf", "S", "S", "Hf", "S", "S", "Hf", "S", "S", "Hf", "S", "S", "Ni", "Ni", "Ni", "Ni", "Ni", "Ni", "Ni", "Ni", "Ni", "Ni", "Ni", "Ni", "Ni", "Ni", "Ni", "Ni", "Ni", "Ni", "Ni", "Ni", "Ni", "Ni", "Ni", "Ni", "Ni", "Ni", "Ni", "Ni", "Ni", "Ni", "Ni", "Ni", "Ni", "Ni", "Ni", "Ni", "Ni", "Ni", "Ni", "Ni", "Ni", "Ni", "Ni", "Ni", "Ni", "Ni", "Ni", "Ni", "Ni", "Ni", "Ni", "Ni", "Ni", "Ni"], "positions_A": [[1.783, 5.226, 20.397], [1.847, 7.327, 21.853], [3.639, 6.297, 19.061], [0.007, 8.396, 20.532], [0.004, 10.521, 21.851], [1.767, 9.408, 18.928], [5.491, 5.226, 20.403], [5.431, 7.328, 21.853], [7.269, 6.363, 18.927], [3.638, 8.434, 20.408], [3.639, 10.492, 21.876], [5.509, 9.405, 18.929], [4.839, -0.01, 17.05], [3.635, 2.098, 16.983], [2.429, -0.009, 17.051], [2.41, 4.195, 17.053], [1.206, 2.108, 17.05], [-0.0, -0.0, 16.976], [0.001, 4.196, 16.925], [6.062, 2.108, 17.051], [4.856, 4.195, 17.05], [2.422, 5.594, 15.01], [4.844, 1.398, 15.01], [0.0, 5.594, 15.01], [3.633, 3.496, 15.01], [2.422, 1.398, 15.01], [-2.422, 5.594, 15.01], [1.211, 3.496, 15.01], [0.0, 1.398, 15.01], [-1.211, 3.496, 15.01], [3.633, 4.894, 13.0], [6.055, 0.699, 13.0], [1.211, 4.894, 13.0], [4.844, 2.797, 13.0], [3.633, 0.699, 13.0], [-1.211, 4.894, 13.0], [2.422, 2.797, 13.0], [1.211, 0.699, 13.0], [0.0, 2.797, 13.0], [-2.422, 4.195, 10.988], [-3.633, 6.293, 10.988], [2.422, 4.195, 10.988], [-1.211, 2.098, 10.988], [4.844, 0.0, 10.988], [0.0, 4.195, 10.988], [3.633, 2.098, 10.988], [2.422, 0.0, 10.988], [1.211, 2.098, 10.988], [-1.211, 3.496, 8.988], [-2.422, 5.594, 8.988], [3.633, 3.496, 8.988], [0.0, 1.398, 8.988], [2.422, 5.594, 8.988], [1.211, 3.496, 8.988], [4.844, 1.398, 8.988], [0.0, 5.594, 8.988], [2.422, 1.398, 8.988], [0.0, 2.797, 7.0], [-1.211, 4.894, 7.0], [4.844, 2.797, 7.0], [1.211, 0.699, 7.0], [3.633, 4.894, 7.0], [2.422, 2.797, 7.0], [6.055, 0.699, 7.0], [1.211, 4.894, 7.0], [3.633, 0.699, 7.0]]}, "structure_after_dft": {"cell_A": [[7.266, 0.0, 0.0], [-3.633, 6.293, 0.0], [0.0, 0.0, 28.876]], "symbols": ["Hf", "S", "S", "Hf", "S", "S", "Hf", "S", "S", "Hf", "S", "S", "Ni", "Ni", "Ni", "Ni", "Ni", "Ni", "Ni", "Ni", "Ni", "Ni", "Ni", "Ni", "Ni", "Ni", "Ni", "Ni", "Ni", "Ni", "Ni", "Ni", "Ni", "Ni", "Ni", "Ni", "Ni", "Ni", "Ni", "Ni", "Ni", "Ni", "Ni", "Ni", "Ni", "Ni", "Ni", "Ni", "Ni", "Ni", "Ni", "Ni", "Ni", "Ni", "Ni", "Ni", "Ni", "Ni", "Ni", "Ni", "Ni", "Ni", "Ni", "Ni", "Ni", "Ni"], "positions_A": [[1.802, 5.235, 20.477], [1.857, 7.326, 21.934], [3.638, 6.295, 19.098], [0.002, 8.392, 20.638], [0.006, 10.53, 21.935], [1.746, 9.401, 18.996], [5.476, 5.235, 20.471], [5.417, 7.325, 21.933], [7.273, 6.376, 18.996], [3.637, 8.419, 20.467], [3.636, 10.489, 21.921], [5.527, 9.403, 18.995], [4.838, -0.012, 17.041], [3.635, 2.099, 16.995], [2.432, -0.012, 17.042], [2.408, 4.197, 17.04], [1.205, 2.113, 17.043], [0.002, 0.002, 16.99], [0.002, 4.197, 16.918], [6.065, 2.113, 17.043], [4.862, 4.197, 17.041], [2.422, 5.594, 15.007], [4.844, 1.398, 15.007], [0.0, 5.594, 15.007], [3.633, 3.496, 15.007], [2.422, 1.398, 15.007], [-2.422, 5.594, 15.007], [1.211, 3.496, 15.007], [0.0, 1.398, 15.007], [-1.211, 3.496, 15.007], [3.633, 4.894, 12.998], [6.055, 0.699, 12.998], [1.211, 4.894, 12.998], [4.844, 2.797, 12.998], [3.633, 0.699, 12.998], [-1.211, 4.894, 12.998], [2.422, 2.797, 12.998], [1.211, 0.699, 12.998], [0.0, 2.797, 12.998], [-2.422, 4.195, 10.979], [-3.633, 6.293, 10.979], [2.422, 4.195, 10.979], [-1.211, 2.098, 10.979], [4.844, 0.0, 10.979], [0.0, 4.195, 10.979], [3.633, 2.098, 10.979], [2.422, 0.0, 10.979], [1.211, 2.098, 10.979], [-1.211, 3.496, 8.966], [-2.422, 5.594, 8.966], [3.633, 3.496, 8.966], [0.0, 1.398, 8.966], [2.422, 5.594, 8.966], [1.211, 3.496, 8.966], [4.844, 1.398, 8.966], [0.0, 5.594, 8.966], [2.422, 1.398, 8.966], [0.0, 2.797, 6.973], [-1.211, 4.894, 6.973], [4.844, 2.797, 6.973], [1.211, 0.699, 6.973], [3.633, 4.894, 6.973], [2.422, 2.797, 6.973], [6.055, 0.699, 6.973], [1.211, 4.894, 6.973], [3.633, 0.699, 6.973]]}}], "notes_on_the_results": {"notes": ["the sheet is chemically bound, by over 1 J/m², so mixed states may lie in its gap, and the barriers only say where the free sheet's edges would lie"]}, "run_times": ["starting structure from the learned potential PET-MAD, 2 runs (57 to 66 atoms): 55 to 58 s each on 16 vCPUs (AMD EPYC).", "r²SCAN+rVV10 relaxation in our DFT code, 2 runs (57 to 66 atoms): 381 to 436 s each on 60 vCPUs (AMD EPYC).", "r²SCAN+rVV10 single point in our DFT code, 2 runs (57 to 66 atoms): 1,392 to 1,976 s each on 60 vCPUs (AMD EPYC).", "r²SCAN+rVV10 single points on the whole and its two parts in our DFT code, 2 runs (57 to 66 atoms): 439 to 592 s each on 60 vCPUs (AMD EPYC)."]}